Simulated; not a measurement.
{"material": "amorphous Ga₀.₉Zr₀.₁O₁.₅₅ on GaN", "family": "amorphous insulators on GaN and silicon carbide", "design": {"channel": "GaN", "host": "Ga", "guest": "Zr", "share": 0.1, "nitrogen": 0}, "what": "one cell of amorphous Ga₀.₉Zr₀.₁O₁.₅₅", "formula": "Ga42Zr5O73", "method": "Quenched from the melt with the learned potential PET-MAD, which also gave the vibrations, and relaxed with its cell in r²SCAN (our DFT code). The gap with vibrations is from one snapshot, so its difference from the gap at rest is noisy. A gap is at Γ. It passes over one filled level for every 20 anions, and up to as many empty ones that are spread over fewer than ten atoms. The optical permittivity is from r²SCAN in VASP.", "check_against_measurements": {"summary": "Barriers for holes were compared with 18 photoemission values from three groups, mostly of simple oxides on GaN. A change of insulator within one group's values was 0.63 eV off, against 1.03 eV for predicting no change, but among the metal oxides alone it was hardly better than predicting no change. Barriers for electrons failed the same check (1.6 eV off, no better than no change), and oxynitrides, the interface's own dipole and the other properties are unchecked.", "properties": {"barrier for holes": {"bar": "missed, with an error in a change of 0.63 eV, where 0.5 was allowed and predicting no change gives 1.03", "least_change_taken_as_resolved": "0.65 eV"}}, "failed": {"barrier for electrons": "an error in a change of 1.63 eV, against a bar of 0.50 and 1.60 for predicting no change"}}, "known_limit": "Against 12 measured cases on GaN and SiC, ten of this method's conduction edges were within about 0.8 eV, as often high as low. MgO's was about 3 eV too low, and that of an oxide of Al and Ti 1.5 eV too high. So a change in the barrier for electrons between insulators was no better than predicting none.", "caveats": ["By our own rule, a cell is partly crystallised if its cations' strongest Bragg peak is over half a perfect crystal's. Glassy ones have 0.15 to 0.4 of it, and some lie between.", "The hybrid's gaps of these glasses can miss those of real films by about 2 eV either way. Silica's is 9.9 eV against a measured 8.9 (Afanas'ev and Stesmans, 2000), and MgO's barriers on GaN are 2.3 eV for holes and 0.1 for electrons, against a measured 1.2 and 2.8 (Supardan and colleagues, 2019)."], "quench_ps": 15.3, "partly_crystallised": false, "density_g_cm3": 5.278, "optical_permittivity_zz": 3.649, "gap_ev": {"r2scan": 2.83, "hse06": 3.951, "dielectric_dependent_pbe0": 4.925, "dielectric_dependent_pbe0_with_vibrations": 4.864}, "cations": {"Ga": {"anions_around": 4.5, "median_bond_angstrom": 1.879}, "Zr": {"anions_around": 6.6, "median_bond_angstrom": 2.122}}, "largest_force_left_ev_angstrom": 0.048, "structure_from_learned_potential": {"lattice_angstrom": [[11.279, 0.0, 0.0], [0.0, 11.279, 0.0], [0.0, 0.0, 11.279]], "sites_fractional": [["Ga", 0.1203, 0.1038, 0.0562], ["O", 0.5721, 0.5945, 0.2484], ["Ga", 0.8107, 0.985, 0.1176], ["O", 0.6798, 0.4721, 0.8347], ["O", 0.6621, 0.871, 0.4462], ["O", 0.7758, 0.0727, 0.9712], ["O", 0.1386, 0.6688, 0.5182], ["Ga", 0.4106, 0.3792, 0.5184], ["O", 0.1484, 0.2377, 0.4335], ["Ga", 0.2811, 0.6109, 0.4623], ["O", 0.339, 0.3495, 0.8885], ["Zr", 0.9677, 0.5984, 0.4785], ["O", 0.7562, 0.1485, 0.7119], ["O", 0.8891, 0.8597, 0.0262], ["Ga", 0.549, 0.4378, 0.2668], ["O", 0.3881, 0.8468, 0.9043], ["O", 0.6941, 0.8638, 0.1512], ["O", 0.0935, 0.7916, 0.2401], ["O", 0.384, 0.7062, 0.0945], ["O", 0.2342, 0.9018, 0.4443], ["O", 0.8691, 0.2055, 0.3713], ["O", 0.7671, 0.332, 0.5786], ["O", 0.0471, 0.2282, 0.9676], ["O", 0.2519, 0.4803, 0.088], ["O", 0.5085, 0.0459, 0.0405], ["Ga", 0.6125, 0.8942, 0.2887], ["Ga", 0.4909, 0.9696, 0.8965], ["O", 0.1155, 0.0591, 0.2757], ["Ga", 0.4425, 0.6853, 0.2473], ["Ga", 0.6589, 0.7858, 0.7789], ["Ga", 0.173, 0.8229, 0.5667], ["Zr", 0.0932, 0.3896, 0.0491], ["Ga", 0.2177, 0.217, 0.5768], ["O", 0.5648, 0.3139, 0.7329], ["O", 0.7937, 0.6955, 0.8368], ["O", 0.8154, 0.521, 0.3996], ["Ga", 0.6987, 0.4555, 0.4977], ["Ga", 0.0159, 0.0368, 0.6533], ["O", 0.9558, 0.0959, 0.1218], ["O", 0.6409, 0.9413, 0.8359], ["O", 0.1731, 0.7204, 0.0135], ["Ga", 0.6365, 0.1582, 0.0321], ["Ga", 0.714, 0.2202, 0.3071], ["O", 0.2463, 0.6168, 0.7581], ["Ga", 0.2605, 0.4467, 0.7736], ["O", 0.4526, 0.9857, 0.541], ["O", 0.945, 0.9929, 0.8077], ["O", 0.1344, 0.3326, 0.2318], ["Ga", 0.884, 0.2198, 0.0299], ["O", 0.885, 0.4021, 0.7661], ["Ga", 0.3429, 0.003, 0.6638], ["O", 0.8877, 0.0254, 0.5266], ["O", 0.7288, 0.138, 0.1674], ["O", 0.0326, 0.8716, 0.6296], ["Ga", 0.7354, 0.3074, 0.7536], ["Ga", 0.5442, 0.488, 0.7314], ["Ga", 0.1352, 0.6381, 0.8754], ["Ga", 0.283, 0.8446, 0.0274], ["Ga", 0.1957, 0.9131, 0.2937], ["Ga", 0.4053, 0.0619, 0.1766], ["O", 0.293, 0.6417, 0.3026], ["O", 0.3968, 0.6894, 0.542], ["Ga", 0.4557, 0.2441, 0.8321], ["Ga", 0.6617, 0.426, 0.9905], ["Ga", 0.0077, 0.3514, 0.6689], ["O", 0.8533, 0.6836, 0.2037], ["O", 0.9771, 0.1966, 0.6287], ["O", 0.6355, 0.1762, 0.4416], ["O", 0.3956, 0.4568, 0.6612], ["O", 0.6119, 0.7419, 0.9574], ["O", 0.751, 0.2881, 0.9553], ["O", 0.0269, 0.754, 0.8415], ["O", 0.0212, 0.547, 0.0973], ["O", 0.0487, 0.5405, 0.3194], ["O", 0.5399, 0.037, 0.2787], ["O", 0.2751, 0.4482, 0.447], ["O", 0.5152, 0.4966, 0.0246], ["O", 0.6687, 0.5501, 0.6306], ["O", 0.2852, 0.8501, 0.6868], ["Ga", 0.8221, 0.1794, 0.5439], ["O", 0.1479, 0.9597, 0.984], ["Zr", 0.8604, 0.4968, 0.2136], ["Ga", 0.935, 0.8004, 0.28], ["Ga", 0.5041, 0.8255, 0.5107], ["O", 0.546, 0.4252, 0.4375], ["O", 0.8716, 0.9515, 0.2774], ["Zr", 0.1681, 0.6244, 0.1702], ["Ga", 0.2176, 0.1994, 0.2798], ["O", 0.5333, 0.7936, 0.6764], ["O", 0.4378, 0.3409, 0.2042], ["O", 0.9059, 0.77, 0.4398], ["O", 0.1906, 0.0724, 0.6472], ["O", 0.7613, 0.5384, 0.063], ["O", 0.4795, 0.811, 0.3406], ["O", 0.1734, 0.3346, 0.6866], ["O", 0.2635, 0.1624, 0.1111], ["O", 0.4703, 0.6139, 0.8148], ["Ga", 0.8015, 0.5494, 0.7472], ["Ga", 0.3935, 0.3845, 0.0533], ["O", 0.1179, 0.4756, 0.8815], ["O", 0.3074, 0.923, 0.1714], ["Ga", 0.8083, 0.8856, 0.5106], ["O", 0.4186, 0.0845, 0.7942], ["Ga", 0.4827, 0.1088, 0.4304], ["O", 0.3827, 0.2212, 0.5449], ["Ga", 0.7806, 0.0257, 0.8114], ["Ga", 0.0131, 0.8935, 0.9256], ["Ga", 0.1209, 0.3961, 0.3899], ["Ga", 0.3823, 0.714, 0.7124], ["O", 0.786, 0.8522, 0.6729], ["O", 0.3544, 0.1284, 0.3231], ["O", 0.9176, 0.6226, 0.6508], ["O", 0.7027, 0.3742, 0.2437], ["O", 0.5298, 0.2715, 0.9811], ["Ga", 0.4798, 0.6509, 0.9741], ["Zr", 0.7652, 0.7216, 0.0422], ["O", 0.0214, 0.4318, 0.525], ["Ga", 0.9248, 0.7739, 0.7162], ["Ga", 0.9578, 0.0922, 0.2974], ["O", 0.9214, 0.3506, 0.126]]}, "structure_after_r2scan": {"lattice_angstrom": [[11.051, 0.039, 0.307], [0.039, 11.511, 0.065], [0.307, 0.065, 11.268]], "sites_fractional": [["Ga", 0.1172, 0.1044, 0.0464], ["O", 0.5772, 0.6007, 0.235], ["Ga", 0.8158, 0.9884, 0.1107], ["O", 0.6791, 0.478, 0.8359], ["O", 0.6627, 0.8694, 0.4463], ["O", 0.7714, 0.0766, 0.969], ["O", 0.1409, 0.6715, 0.5256], ["Ga", 0.4149, 0.3808, 0.5189], ["O", 0.1538, 0.242, 0.4387], ["Ga", 0.2864, 0.6108, 0.4669], ["O", 0.3245, 0.3482, 0.8913], ["Zr", 0.977, 0.6006, 0.4741], ["O", 0.7479, 0.1471, 0.7083], ["O", 0.8898, 0.8625, 0.0167], ["Ga", 0.5505, 0.4481, 0.2667], ["O", 0.3883, 0.8503, 0.9041], ["O", 0.6919, 0.8691, 0.144], ["O", 0.0965, 0.7893, 0.2384], ["O", 0.375, 0.6993, 0.0968], ["O", 0.2472, 0.8896, 0.4401], ["O", 0.8674, 0.2096, 0.368], ["O", 0.762, 0.331, 0.5742], ["O", 0.0508, 0.2335, 0.9677], ["O", 0.2609, 0.4762, 0.0897], ["O", 0.5115, 0.0399, 0.0461], ["Ga", 0.6191, 0.8983, 0.2902], ["Ga", 0.4892, 0.9722, 0.9024], ["O", 0.1029, 0.0487, 0.301], ["Ga", 0.4468, 0.6942, 0.245], ["Ga", 0.6567, 0.7887, 0.7795], ["Ga", 0.1778, 0.8223, 0.5686], ["Zr", 0.1009, 0.387, 0.0504], ["Ga", 0.2237, 0.2175, 0.5775], ["O", 0.5627, 0.3161, 0.7481], ["O", 0.7944, 0.6989, 0.831], ["O", 0.8232, 0.5251, 0.395], ["Ga", 0.7039, 0.4592, 0.4956], ["Ga", 0.0224, 0.0398, 0.6507], ["O", 0.9562, 0.091, 0.1173], ["O", 0.6425, 0.9394, 0.8387], ["O", 0.1697, 0.7197, 0.011], ["Ga", 0.6308, 0.1624, 0.0355], ["Ga", 0.7155, 0.2307, 0.304], ["O", 0.2443, 0.6139, 0.7538], ["Ga", 0.2527, 0.4443, 0.774], ["O", 0.4518, 0.9857, 0.5433], ["O", 0.9477, 0.9999, 0.8037], ["O", 0.135, 0.3282, 0.2336], ["Ga", 0.8805, 0.2218, 0.0421], ["O", 0.8803, 0.397, 0.7581], ["Ga", 0.3435, 0.9993, 0.6746], ["O", 0.8835, 0.0259, 0.4999], ["O", 0.7306, 0.15, 0.1642], ["O", 0.0289, 0.8794, 0.6187], ["Ga", 0.7333, 0.3061, 0.747], ["Ga", 0.5416, 0.4859, 0.7371], ["Ga", 0.132, 0.6403, 0.8762], ["Ga", 0.2747, 0.8459, 0.0258], ["Ga", 0.1913, 0.9078, 0.2979], ["Ga", 0.404, 0.0523, 0.182], ["O", 0.2992, 0.6418, 0.3072], ["O", 0.4005, 0.69, 0.5447], ["Ga", 0.4424, 0.2413, 0.8393], ["Ga", 0.6775, 0.4368, 0.9925], ["Ga", 0.0035, 0.3429, 0.6559], ["O", 0.8518, 0.6871, 0.1983], ["O", 0.9703, 0.1899, 0.6184], ["O", 0.6352, 0.1766, 0.4405], ["O", 0.3968, 0.4523, 0.6638], ["O", 0.6074, 0.7361, 0.9603], ["O", 0.7432, 0.2904, 0.9658], ["O", 0.0337, 0.7609, 0.8303], ["O", 0.0305, 0.543, 0.1086], ["O", 0.0735, 0.5463, 0.3236], ["O", 0.5426, 0.0374, 0.2814], ["O", 0.2811, 0.4512, 0.4517], ["O", 0.5198, 0.4886, 0.0258], ["O", 0.6697, 0.5482, 0.6302], ["O", 0.2814, 0.8493, 0.6919], ["Ga", 0.8074, 0.1777, 0.5368], ["O", 0.15, 0.9614, 0.9757], ["Zr", 0.8628, 0.5033, 0.2082], ["Ga", 0.9326, 0.7985, 0.2727], ["Ga", 0.5015, 0.827, 0.5107], ["O", 0.5515, 0.4352, 0.4365], ["O", 0.8609, 0.9446, 0.2718], ["Zr", 0.1828, 0.6215, 0.1704], ["Ga", 0.2031, 0.1871, 0.2831], ["O", 0.5325, 0.7939, 0.6786], ["O", 0.4421, 0.3462, 0.2171], ["O", 0.9076, 0.7673, 0.4352], ["O", 0.1938, 0.0744, 0.6488], ["O", 0.7727, 0.5472, 0.0563], ["O", 0.4832, 0.8129, 0.339], ["O", 0.1691, 0.3323, 0.686], ["O", 0.2547, 0.1507, 0.1165], ["O", 0.4649, 0.6108, 0.819], ["Ga", 0.8013, 0.5494, 0.7431], ["Ga", 0.3998, 0.3761, 0.0633], ["O", 0.1121, 0.4812, 0.8865], ["O", 0.3058, 0.9179, 0.1696], ["Ga", 0.8094, 0.8822, 0.5081], ["O", 0.4146, 0.0836, 0.7998], ["Ga", 0.479, 0.1087, 0.4294], ["O", 0.3906, 0.2241, 0.5417], ["Ga", 0.7795, 0.0296, 0.8114], ["Ga", 0.0181, 0.8973, 0.9135], ["Ga", 0.1323, 0.3967, 0.3869], ["Ga", 0.3815, 0.7127, 0.7158], ["O", 0.788, 0.8561, 0.67], ["O", 0.3473, 0.1222, 0.3242], ["O", 0.9214, 0.6238, 0.6486], ["O", 0.7072, 0.3829, 0.243], ["O", 0.5036, 0.2556, 0.9901], ["Ga", 0.4783, 0.6394, 0.9778], ["Zr", 0.763, 0.7288, 0.0406], ["O", 0.0195, 0.4323, 0.5193], ["Ga", 0.9242, 0.7721, 0.7131], ["Ga", 0.9419, 0.0706, 0.3341], ["O", 0.9219, 0.3548, 0.1231]]}, "run_times": ["r²SCAN and HSE06 on the channel's crystal in our DFT code (4 atoms): 11 s on 16 vCPUs (Intel Xeon).", "melt, quench and vibrations of the glass with PET-MAD, 6 runs (120 atoms): 2,066 to 2,532 s each on 4 vCPUs (AMD EPYC).", "r²SCAN relaxation of the glass in our DFT code, 6 runs (120 atoms): 149 to 357 s each on 16 vCPUs (AMD EPYC, Intel Xeon).", "levels of the glass in our DFT code, once with HSE06 and twice with dielectric-dependent PBE0, 6 runs (120 atoms): 392 to 522 s each on 16 vCPUs (AMD EPYC).", "melt and quench of the insulator on the channel with PET-MAD, 10 runs (302 atoms): 672 to 1,712 s each on 16 vCPUs (AMD EPYC, Intel Xeon).", "r²SCAN relaxation of the stack in our DFT code, 10 runs (392 atoms): 501 to 962 s each on 16 vCPUs (Intel Xeon)."]}